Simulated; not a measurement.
{"material": "amorphous Ni₆₁Si₂₃Mg₁₆", "nominal_atomic_percent": {"Mg": 16.0, "Ni": 61.0, "Si": 23.0}, "how_its_cells_were_made": "The learned potential PET-MAD-S 1.6 cooled 6 melts of about 100 atoms (starting temperature 1700 to 1900 K) at 19 to 21 K/ps, with its pressure corrected to DFT's, to 45% of their starting temperature, and then to 300 K in a few ps. VASP, in r²SCAN at one k-point, without spin, then relaxed each glass's atoms and volume at 0 K. So fast a quench leaves more disorder than a real glass has, and the composition may really crystallise or unmix.", "cell": "Number 4 of 6. One cell's values scatter about the glass's.", "atoms_in_the_cell": {"Mg": 16, "Ni": 61, "Si": 23}, "structure": {"method": "A learned potential's quench, relaxed in r²SCAN by VASP.", "cubic_cell_side_angstrom": 10.625, "positions_angstrom": {"Mg": [[7.78, 2.79, 10.61], [2.58, 2.74, 6.04], [8.72, 6.08, 6.02], [9.04, 8.49, 1.31], [5.86, 9.38, 8.79], [1.87, 6.57, 9.33], [2.37, 9.67, 2.14], [1.93, 8.14, 6.1], [6.63, 5.61, 4.23], [0.01, 8.72, 3.7], [6.34, 0.06, 5.96], [2.43, 3.34, 0.45], [10.28, 3.07, 1.73], [4.7, 5.25, 2.26], [8.7, 5.57, 0.95], [5.01, 10.46, 3.26]], "Ni": [[7.46, 7.59, 10.04], [0.75, 3.82, 3.97], [10.3, 0.71, 2.86], [2.5, 5.72, 6.5], [5.05, 7.49, 0.08], [8.49, 1.56, 6.47], [4.16, 4.91, 7.88], [1.86, 0.41, 7.13], [3.99, 5.28, 10.28], [9.01, 10.53, 4.77], [9.25, 3.71, 5.73], [6.39, 5.29, 0.4], [9.61, 0.78, 0.39], [6.9, 3.21, 5.18], [3.48, 8.94, 4.34], [7.01, 1.25, 3.79], [1.69, 4.25, 8.33], [4.8, 1.9, 5.15], [7.41, 9.32, 3.17], [2.66, 8.78, 10.33], [3.2, 3.26, 3.39], [0.15, 6.45, 7.49], [0.4, 0.49, 9.06], [4.05, 6.67, 4.43], [1.46, 10.54, 4.66], [5.87, 8.1, 4.7], [6.84, 7.6, 7.13], [0.5, 5.12, 0.43], [4.02, 7.39, 8.44], [4.68, 8.02, 2.49], [3.01, 0.57, 9.83], [0.39, 6.26, 4.92], [10.01, 7.05, 9.88], [4.58, 10.0, 0.61], [0.01, 2.46, 7.43], [10.02, 8.44, 6.17], [4.32, 0.86, 7.6], [9.06, 4.69, 3.55], [6.48, 5.07, 6.85], [8.16, 5.62, 8.58], [0.03, 2.8, 9.89], [8.71, 7.09, 3.59], [0.87, 7.51, 1.16], [9.19, 9.45, 9.56], [0.13, 1.78, 5.1], [2.13, 5.21, 2.08], [5.14, 3.26, 0.67], [6.7, 1.49, 8.26], [7.21, 3.59, 2.39], [0.78, 8.85, 8.31], [2.1, 7.29, 3.3], [7.3, 0.12, 10.36], [1.27, 1.0, 0.87], [3.96, 2.87, 9.06], [6.12, 1.22, 1.51], [3.6, 1.44, 1.65], [4.54, 4.41, 5.31], [6.16, 3.89, 9.04], [8.27, 9.84, 7.3], [6.87, 7.04, 2.03], [4.53, 8.92, 6.59]], "Si": [[8.94, 7.8, 8.11], [8.88, 1.03, 8.76], [1.9, 2.09, 8.69], [4.84, 6.62, 6.45], [6.46, 9.01, 1.07], [5.33, 3.01, 7.04], [8.88, 2.39, 3.97], [0.54, 9.47, 0.0], [8.17, 0.48, 2.02], [0.07, 6.01, 2.69], [7.98, 3.46, 7.62], [10.18, 4.81, 9.07], [3.1, 7.05, 1.12], [0.56, 4.49, 6.38], [3.5, 0.12, 5.58], [2.47, 5.16, 4.34], [5.89, 6.18, 8.97], [7.97, 8.57, 5.26], [5.22, 1.26, 10.04], [1.73, 1.62, 3.11], [10.37, 0.05, 6.65], [5.3, 2.65, 3.09], [3.08, 9.48, 8.26]]}}, "density": {"method": "The volume that VASP's r²SCAN gave after the learned potential's quench.", "known_error": "Against 31 measured amorphous metals it was 3% high on average, and its root-mean-square error in a change was 9%.", "g_per_cm3": 6.39}, "resistivity": {"method": "Calculated by the Kubo–Greenwood formula, in r²SCAN without spin, by our plane-wave PAW DFT code, at 500 eV on a shifted 3×3×3 mesh. The formula's delta function is broadened to a half-width of 0.1 eV at 1/e of its height. The conductivity is averaged over the axes. The structure is VASP's relaxed one, with no thermal motion, so the temperature enters only by the Fermi function. Spin–orbit coupling, localisation beyond the cell, and a real sample's impurities, voids and surfaces are left out.", "known_error": "It narrowly missed our bar on 93 measured amorphous metals with under 40% of Mn, Fe and Co. It was about 10% low on average, and the root-mean-square error of the logarithm was 26% (32% among films), against 53% for one constant. By a split made afterwards, the 71 that are based on transition metals give 21% against 28%, with 83% of clearly different pairs in the right order, where our bar is 85%. All ten that measure over 300 µΩ cm came out at 0.4 to 0.7 of that. Only one of the 93 held nitrogen, and none was a boride or phosphide of an early transition metal.", "cautions": ["Some of these results are doubtful; see the notes after them."], "at_300_k_microohm_cm": 123.0, "at_other_broadenings_microohm_cm": {"0.05 eV": 129.0, "0.2 eV": 132.0, "0.4 eV": 146.0}, "notes_on_the_results": {"cautions": ["In this cell, the program found no broadening at which the conductivity is level at 300 K.", "Among the checked alloys that were calculated at 100 to 200 µΩ cm, one constant did as well as this method (22%), so a small difference from another such alloy may not be real."]}}, "density_of_states": {"method": "Our sums over the same levels, in r²SCAN without spin, by our plane-wave PAW DFT code, each broadened by exp(−x²/s²) with s = 0.15 eV, and counting both spins.", "known_error": "It wasn't checked against measurements. A measured Sommerfeld coefficient is larger than the bare one, by the electrons' coupling to vibrations and spins.", "at_the_fermi_level_per_ev_and_atom": 0.54}, "run_times": ["r²SCAN ground state and Kubo–Greenwood sums in our DFT code (100 atoms): 153 s on 16 vCPUs (AMD EPYC)."]}